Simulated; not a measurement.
{"formula": "Hf2MnCo", "space_group": "Fm-3m", "property": "magnetic ground state among collinear orders", "method": {"name": "r²SCAN", "program": "dft", "known_error": "On metals of V to Ni other than oxides and halides in our tests, it told rightly whether a magnet has a net moment or is an antiferromagnet in 82 of 96, made strong magnets' net moments 14% too large on average, and gave moments to 13 of 22 that have no magnetic order. Its competing phases and elements may have used any of our builds. Put on one zero, their energies agreed within 0.13 meV per atom in nine of ten, but about one magnetic run in fifty ended in another state."}, "notes": ["The moments are spins alone, and a site's is that within a sphere whose radius is about 0.4 of its atom's shortest bond.", "The values with spin–orbit coupling rest on a further run, with no atom moved and the spins started along c. All the others leave it out.", "r²SCAN puts the magnetic metals Cr, Fe and Co too low in energy beside many of their compounds, so one that has been made can seem unstable, most of all where that element is among its competing phases.", "Plain r²SCAN's moments in the antiferromagnetic metals that we tested were about right where the measured ones are large, but 1 to 2 μB too high where those are about 2 μB or less. Plain r²SCAN also gives moments, small or large, to many metals that have no magnetic order."], "caution": "Some of these results are doubtful; see the notes after them.", "structure": {"cell": {"a": 6.289}, "sites": [["Hf", "8c", 0.25, 0.25, 0.25], ["Mn", "4a", 0, 0, 0], ["Co", "4b", 0.5, 0.5, 0.5]], "relaxed_in": "r²SCAN", "starting_structure": "a calculated one from the Alexandria database"}, "values": {"magnetic_order": "antiferromagnetic", "kind_of_order_is_decided_in_this_method": true, "net_moment_μB_per_formula_unit": 0.0, "site_moments_μB": {"Mn": [0.47, -0.47], "Co": [1.16, -1.16]}, "with_spin_orbit": {"sizes_of_spin_moments_μB": {"Mn": 0.47, "Co": 1.15}}, "without_it_on_the_same_k_points": {"sizes_of_spin_moments_μB": {"Mn": 0.46, "Co": 1.16}}, "list_of_orders": [{"order": "the ground state's order (spins opposed in 1/3 of the Co–Mn pairs at 3.14 Å and 2/3 of the Co–Co pairs at 4.44 Å)", "energy_meV_per_magnetic_atom": -56}, {"order": "spins opposed in 2/3 of the Co–Co pairs at 4.44 Å (no moment on Mn)", "energy_meV_per_magnetic_atom": -5.5}, {"order": "parallel spins (0.1 μB on Mn)", "energy_meV_per_magnetic_atom": 0}]}, "ground_state": {"method": "r²SCAN", "program": "dft", "energy_above_hull_meV_per_atom": 85}, "notes_on_the_results": {"notes": ["By their coarse meshes of k-points, the list's energies can be several meV off.", "Another structure of this formula, one from Alexandria in space group P4/mmm, lies 19 meV per atom below the crystal.", "Spins are opposed in 2/3 of the Co–Co pairs at 4.45 Å and in none at 6.29 Å. The spins form alternating (100) layers, 3.1 Å apart.", "This is the lowest state found from ten collinear starts. The list's distances and energies, per Co, are from rougher runs with fewer k-points, on the structure relaxed from parallel spins. With the two compared states relaxed and with the full k-points, this state lies 58 meV per Co below parallel spins. The list leaves out further states, from +73 up."]}}